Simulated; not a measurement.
{"formula": "Ti2Nb4Mo3", "space_group": "P-3m1", "property": "plasma frequency and Fermi velocity", "method": {"name": "r²SCAN", "program": "The DFT code and BoltzTraP2 26.3.1", "known_error": "In our tests on 28 metals, its plasma frequencies missed the measured ones by 13% in the median and were mostly too high, most of all in the magnets Fe and FeSn, at 1.7 and 2.6 times the measured."}, "notes": ["BoltzTraP2 interpolated the bands from 9750 irreducible k-points. The sums over the Fermi surface are at 300 K, without spin–orbit coupling. The plasma frequency is Drude's, unscreened. All electrons are taken to have one mean free path λ, which isn't calculated. Correlations that make electrons heavier are left out."], "structure": {"cell": {"a": 4.594, "c": 8.262}, "sites": [["Ti", "2d", "1/3", "2/3", 0.234], ["Nb", "2c", 0, 0, 0.334], ["Nb", "2d", "1/3", "2/3", 0.8911], ["Mo", "1a", 0, 0, 0], ["Mo", "2d", "1/3", "2/3", 0.5592]], "relaxed_in": "r²SCAN", "starting_structure": "a calculated one from the Alexandria database"}, "values": {"plasma_frequency_eV": 4.75, "rms_fermi_velocity_1e5_m_per_s": 3.41, "resistivity_times_mean_free_path_1e-16_ohm_m2": 8.24, "lowest_plasma_frequency_eV": 4.71, "highest_plasma_frequency_eV": 4.77, "resistivity_times_mean_free_path_along_best_axis_1e-16_ohm_m2": 8.02, "resistivity_times_mean_free_path_along_worst_axis_1e-16_ohm_m2": 8.69}, "ground_state": {"method": "r²SCAN", "program": "dft", "energy_above_hull_meV_per_atom": 54, "magnetic_order": "none"}, "notes_on_the_results": {"notes": ["The plasma frequency is 4.77 eV in the ab plane and 4.71 along c, with a root mean square of 4.75. On their own k-mesh, these sums have 1.24 states per eV and atom at the Fermi level.", "The resistivity times λ is 8.02 × 10⁻¹⁶ Ω m² in the ab plane and 8.69 along c, with a harmonic mean of 8.24."]}, "run_times": {"this_property": ["r²SCAN single point with band energies (9 atoms, 375 k-points, bands at 69 k-points): 16 s on 4 vCPUs (AMD EPYC).", "r²SCAN single point with band energies, 28 runs (9 atoms, 375 k-points): from 9 s (bands at 168 k-points) to 22 s (bands at 697 k-points) on 16 vCPUs, summing to 6.9 min.", "BoltzTraP2, band interpolation and Boltzmann transport, 5 runs (9 atoms, 9 bands): from 8 s (69 irreducible k-points) to 1.7 min (3,074 irreducible k-points) on 4 vCPUs (AMD EPYC), summing to 2.4 min.", "BoltzTraP2, band interpolation and Boltzmann transport (9 atoms, 9 bands, 9,750 irreducible k-points): 7.3 min on 32 vCPUs (AMD EPYC).", "Together these used 5.9 vCPU-hours."]}}